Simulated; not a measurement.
{"formula": "KNa2Zn2F7", "space_group": "I4/mmm", "property": "spin–orbit splittings at the band edges", "method": {"name": "r²SCAN with spin–orbit coupling", "program": "dft", "known_error": "In our tests on 11 semiconductors with no atom heavier than tellurium, r²SCAN's split-off energies were typically 5% under the measured ones (in Carrier and Wei, arXiv:cond-mat/0403409), while its gaps are usually too narrow, and its spin splittings have had only one test against measurement (Sakano et al., arXiv:1205.3005)."}, "notes": ["The bands, and so the gap, were made self-consistent with spin–orbit coupling, with no atom moved.", "The crystal has an inversion, which with time reversal keeps every level twofold, so no band's spins are split.", "Coordinates of k are in the reciprocal axes of the conventional cell.", "The remaining notes are on the crystal's structure and ground state.", "The gap of a halide in r²SCAN is typically 25 to 35% too narrow, by our tests."], "values": {"r²SCAN_gap_without_the_coupling_eV": 4.73, "r²SCAN_gap_with_the_coupling_eV": 4.72, "valence_top_at": "near k = (0.5, 0.5, 0.42)", "conduction_bottom_at": "Γ", "valence_spin_splitting_meV": 0, "valence_spin_splitting_coefficient_α_eV_Å": 0, "conduction_spin_splitting_meV": 0, "conduction_spin_splitting_coefficient_α_eV_Å": 0}, "structure": {"cell": {"a": 4.015, "c": 19.618}, "sites": [["K", "2a", 0, 0, 0], ["Na", "4e", 0, 0, 0.1852], ["Zn", "4e", 0, 0, 0.3953], ["F", "2b", 0, 0, 0.5], ["F", "4e", 0, 0, 0.2956], ["F", "8g", 0, 0.5, 0.1036]], "relaxed_in": "r²SCAN", "starting_structure": "a calculated one, made by putting other elements into a structure from the Materials Project or the Crystallography Open Database and relaxing it with the learned potential PET-OMat"}, "ground_state": {"method": "r²SCAN", "program": "dft", "energy_above_hull_meV_per_atom": 45, "magnetic_order": "none"}, "notes_on_the_results": {"notes": ["Without the coupling, the valence edge at the zone-boundary point k = (0.5, 0.5, 0.5) has three levels within 63 meV. With it, the second pair of levels there lies 1.3 meV lower than the first, and the third 64 meV lower. The closest fit to one threefold level has a split-off energy of under 1 meV. That doesn't count as a value, since unrelated levels can fit so small an energy by chance.", "Without the coupling, the conduction edge isn't a threefold level that lies clear of the other bands, so it gets no split-off energy."]}, "run_times": {"this_property": ["r²SCAN+SOC single point with band energies (12 atoms, 64 k-points, with a search for the band edges over many further k-points): 21 s on 16 vCPUs (Intel Xeon)."]}}